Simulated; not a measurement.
{"formula": "Ba2MgGa2As4", "space_group": "C2/m", "property": "effective masses", "method": {"name": "r²SCAN+rVV10 without spin–orbit coupling or phonons, as the bare bands' conductivity masses, averaged over each edge's carriers at 300 K", "program": "The DFT code and BoltzTraP2 26.3.1"}, "notes": ["A carrier's mass is the harmonic mean over directions.", "The distance to the next band is the least at one k-point, among the states within 0.1 eV of the edge.", "Coordinates of k are in the reciprocal axes of the conventional cell."], "caution": "Some of these results are doubtful; see the notes after them.", "values": {"electron_mass_mₑ": 0.33, "electron_masses_by_direction_mₑ": {"along b": 0.16, "at 28° from the normal to the ab plane": 0.39, "at 7° from [10−1]": 2.9}, "electron_density_of_states_mass_mₑ": 0.75, "effective_density_of_conduction_states_at_300_K_per_cm3": 1.6e+19, "conduction_bottom_at": "near k = (0.86, 0, −0.43)", "distance_to_the_next_conduction_band_eV": 0.6, "hole_mass_mₑ": 0.59, "hole_masses_by_direction_mₑ": {"at 6° from c": 0.22, "at 6° from the normal to the bc plane": 3.3, "along b": 4.4}, "hole_density_of_states_mass_mₑ": 2.5, "effective_density_of_valence_states_at_300_K_per_cm3": 1e+20, "valence_top_at": "near k = (0, 0.36, 0)", "distance_to_the_next_valence_band_eV": 0.97}, "structure": {"cell": {"a": 15.852, "b": 4.05, "c": 7.523, "beta": 108.85}, "sites": [["Ba", "4i", 0.1227, 0, 0.5479], ["Mg", "2a", 0, 0, 0], ["Ga", "4i", 0.334, 0, 0.0171], ["As", "4i", 0.2132, 0, 0.1899], ["As", "4i", 0.4831, 0, 0.2358]], "relaxed_in": "r²SCAN+rVV10", "starting_structure": "a calculated one from the Alexandria database"}, "ground_state": {"method": "r²SCAN+rVV10", "program": "dft", "energy_above_hull_meV_per_atom": 64, "magnetic_order": "none"}, "notes_on_the_results": {"notes": ["The gap of these bands, 0.17 eV, is well under HSE06's with spin–orbit coupling, 0.46, so a light band's mass is probably too light.", "The remaining notes are on the crystal's structure and ground state.", "In r²SCAN+rVV10, a gap as narrow as this crystal's is often half the real one, or less."], "on_the_method": {"known_error": "These bands' gap is far from HSE06's, which our tests don't cover, and a light band's mass can then be off by a factor of two or more."}}, "run_times": {"this_property": ["r²SCAN+rVV10 single point with band energies, 5 runs (9 atoms, 96 k-points): from 9 s (bands at 72 k-points) to 24 s (bands at 320 k-points) on 16 vCPUs (AMD EPYC), summing to 88 s.", "r²SCAN+rVV10 single point with band energies (9 atoms, 96 k-points, bands at 2 k-points): 12 s on 4 vCPUs (AMD EPYC).", "BoltzTraP2, band interpolation and Boltzmann transport (9 atoms, 4 bands, 567 irreducible k-points): 7 s on 4 vCPUs (AMD EPYC).", "Together these used 25 vCPU-minutes."]}}